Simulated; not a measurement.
{"formula": "Sc2Ni2Ga3", "space_group": "C2/m", "property": "Bader charges", "method": {"name": "r²SCAN, with Bader's analysis of the density", "program": "our DFT code", "known_error": "In our tests on over 100 crystals, our DFT code's and VASP's mean charges of an element differed by 0.01 e in the median, and by about 0.3 e at most, in perchlorates, where our DFT code's match a calculation with all the electrons."}, "notes": ["A Bader charge is not an oxidation state: in a salt it's usually smaller, and in an alloy it also counts how the atoms share the space.", "Our own script averages the atoms' charges, and gives any maximum of the density on a bond between two like atoms of a non-metal or metalloid to those atoms.", "Electrons between the atoms, as in an electride, count as an atom's unless the density has a maximum there."], "structure": {"cell": {"a": 9.447, "b": 3.964, "c": 6.353, "beta": 114.19}, "sites": [["Sc", "4i", 0.3515, 0, 0.218], ["Ni", "4i", 0.366, 0, 0.7922], ["Ga", "2a", 0, 0, 0], ["Ga", "4i", 0.1265, 0, 0.4487]], "relaxed_in": "r²SCAN", "starting_structure": "a calculated one from the Alexandria database"}, "values": {"mean_charges_e": {"Sc": 1.53, "Ni": -1.03, "Ga": -0.34}, "mean_basin_volumes_Å3": {"Sc": 11.5, "Ni": 16.9, "Ga": 17.3}}, "ground_state": {"method": "r²SCAN", "program": "our DFT code", "energy_above_hull_meV_per_atom": 50, "magnetic_order": "none"}, "run_times": {"this_property": ["Our DFT code, r²SCAN single point with Bader charges (7 atoms, 864 k-points): 14 s on 16 vCPUs (AMD EPYC)."]}}